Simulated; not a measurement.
{"formula": "Sc8C3S4F", "space_group": "R-3m", "property": "orbital make-up of the electronic states", "method": {"name": "r²SCAN, with Löwdin's projections of the states", "program": "our DFT code", "known_error": "In our tests on 61 crystals, our DFT code and VASP agreed within 0.05 eV on a centre and 1 point on a share nine times in ten, but another choice of orbitals often changes a share by 10 to 60% of itself, and typically moves a centre by 0.1 eV, or by 0.3 for an early metal's d and 0.7 for a metal's p."}, "notes": ["Our DFT code projects the states on free atoms' orbitals, made orthogonal by Löwdin's method, and our own script averages over energy, so counts and shares are approximate.", "A shell's centre is the mean energy of the middle 80% of its filled states, over all its element's atoms, and its marks are the means around their 10% and 90% points. Its count includes its share of the bonds, so a formally empty shell has one too.", "What a shell has below the lowest energy that is counted, as in the 2s bands of N, O and F, is left out, so its count can be short.", "Energies are from the Fermi level, and states are counted down to −12 eV. A shell may have gaps between its marks, so its centre is a mean and needn't be a level. Weight in a distant band can pull a mark far out, and the centre too.", "Densities of states are of both spins, and are converged to about 5%, except beside narrow peaks and in dips. Those at the Fermi level are averaged over about 0.1 eV, so beside a steep edge they take in its tail.", "The rest of the states lies in shells that aren't named, such as most elements' outer s, or in no orbital, as between the atoms. Most metals' empty p shells aren't projected on, so their neighbours' counts and shares take in part of that weight.", "The d shell of Sc is wide enough to take in part of the neighbours' states, so its weight in the filled states and at the Fermi level can be too high."], "values": {"filled_shells": {"Sc 3d": {"electrons_per_atom": 1.7, "centre_eV": -3.18, "lower_mark_eV": -7.7, "upper_mark_eV": -0.4}, "C 2p": {"electrons_per_atom": 3.5, "centre_eV": -2.61, "lower_mark_eV": -3.8, "upper_mark_eV": -2.0}, "S 3p": {"electrons_per_atom": 4.8, "centre_eV": -5.03, "lower_mark_eV": -6.4, "upper_mark_eV": -3.2}, "F 2p": {"electrons_per_atom": 5.6, "centre_eV": -9.2, "lower_mark_eV": -9.3, "upper_mark_eV": -9.0}}, "states_at_the_fermi_level_per_eV_per_atom": 0.3, "mean_states_per_eV_per_atom_in_ranges_from_the_fermi_level": {"−1.5 to 0 eV": 0.13, "−0.3 to 0 eV": 0.28, "0 to 0.3 eV": 0.35, "0 to 1.5 eV": 0.48}, "shares_at_the_fermi_level_percent": {"Sc 3d": 86, "S 3p": 4, "C 2p": 4, "F 2p": 1, "the rest": 5}, "states_at_the_fermi_level_per_eV_per_atom_of_its_element": {"Sc 3d": 0.52, "C 2p": 0.067, "S 3p": 0.05, "F 2p": 0.03}}, "structure": {"cell": {"a": 6.938, "c": 17.52}, "sites": [["Sc", "6c", 0, 0, 0.2364], ["Sc", "18h", 0.156, 0.844, 0.0951], ["C", "9d", 0.5, 0, 0.5], ["S", "3a", 0, 0, 0], ["S", "9e", 0.5, 0, 0], ["F", "3b", 0, 0, 0.5]], "relaxed_in": "r²SCAN", "starting_structure": "a calculated one from the Alexandria database"}, "ground_state": {"method": "r²SCAN", "program": "our DFT code", "energy_above_hull_meV_per_atom": 45, "magnetic_order": "none"}, "notes_on_the_results": {"notes": ["Within 1.5 eV of the Fermi level the density of states, per eV and atom and averaged over about 0.1 eV, is highest (0.87) at the upper end of that range. Within 1.5 eV of the Fermi level it is lowest (0.009) at −1.30 eV."]}, "run_times": {"this_property": ["Our DFT code, r²SCAN single point with density of states (16 atoms, 6×6×6 k-mesh, 12×12×12 k-mesh for the density of states): 31 s on 16 vCPUs (AMD EPYC)."]}}